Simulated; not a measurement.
{"material": "amorphous SiO₂/largely crystalline HfO₂ with an oxide layer of 50% Ca and 50% Sr", "family": "dipole layers between amorphous silica and largely crystalline hafnia", "design": {"dopant": "Sr", "codopant": "Ca", "share": 50}, "added_cations_1e14_per_cm2": {"Ca": 3.63, "Sr": 3.63}, "method": "Learned potentials made this structure. NEP89 quenched the two films, and PET-MAD relaxed them, and then, with every mass set to 25 u, melted the middle of the stack at 5000 K, held it at 3200 K for 4.5 ps, cooled it to 1400 K in 9 ps and then to 100 K, and relaxed it. r²SCAN at 500 eV (PAW, Γ point, dipole correction) then relaxed it for up to 12 steps, towards 0.12 eV/Å. Atoms tagged 0 stayed where the potentials put them, and those tagged 2 moved as one body. The undoped stacks' and crystalline oxides' values were calculated beforehand in the DFT code, with the same PAW files. A threshold shift is the vacuum step of a blank, which is the same stack with a layer of HfO₂, less this stack's.", "check_against_measurements": "This method missed its check: for six elements, differences between mean shifts were 0.32 V off, where 0.25 was allowed and predicting no change gives 0.44. That supports a large change's direction, and not its size. The other quantities are unchecked. No measured shift was compared for Ca. Measured with Sr alone, in other stacks: the most negative of five caps of unknown dose (Kirsch et al., Applied Physics Letters, 2008), whose shifts were 0.25 to 0.6 V in size (Sivasubramani et al., VLSI Symposium 2007).", "limits": "There is no silicon channel, gate metal or fixed charge, and the layer was put at the interface by hand. The potentials have no explicit long-range electrostatics. PET-MAD's energies favour large dipoles more than r²SCAN's do, so it probably exaggerates differences between layers. The slab's free faces can set its gap. The melt's height is fixed by an assumed volume for each oxide, which the added thickness mostly repeats.", "note": "This is one small glass. Its step scatters from glass to glass by 0.6 to 1.2 V, depending on the layer, so only the mean of many is a prediction. A state's shares are as the DFT code divides it among the atoms, and another division would give other shares.", "zero_of_the_shifts": "The blank only adds HfO₂ to HfO₂, which should shift nothing, yet its vacuum step lies 0.26 ± 0.05 V from that of the stack with no layer, for an unknown cause. So the zero of these shifts is unsure by about that much, and those from the blank were mostly more negative than the measured ones.", "threshold_shift_of_all_cells_V": {"mean": -1.178, "standard_error": 0.075, "cells": 127, "mean_from_the_stack_with_no_layer": -0.917}, "r2SCAN": {"vacuum_step_hafnia_less_silica_eV": -0.033, "slab_gap_eV": 3.288, "highest_filled_state_shares": {"O": 0.95, "Si": 0.0, "Hf": 0.03, "Ca": 0.01, "Sr": 0.01}, "lowest_empty_state_shares": {"O": 0.63, "Si": 0.28, "Hf": 0.0, "Ca": 0.03, "Sr": 0.06}, "threshold_shift_V": -1.575, "largest_force_left_eV_per_angstrom": 0.637, "dopants": {"Ca": {"effective_coordination_number": 4.31, "oxygen_bond_angstrom": 2.289, "share_of_its_oxygens_on_Si": 0.38, "share_of_its_oxygens_on_Hf": 0.75}, "Sr": {"effective_coordination_number": 4.86, "oxygen_bond_angstrom": 2.529, "share_of_its_oxygens_on_Si": 0.59, "share_of_its_oxygens_on_Hf": 0.47}}, "Si_O_Si_bridges": 42, "oxygens_on_one_Si": 11, "O_O_bonds": 0}, "structure_from_the_learned_potentials": {"cell_angstrom": [10.5, 10.5, 29.0], "elements": "O O O Si O Si O Si O O O Si Si O Si O Si O O Si O O O Si Si O O O Si Si O Si O Si O Si O Si O Si O O Si O Si O O O O Si O O O O O O O O O O Si O Si O Si O O O O O Si O Hf Hf O Hf O O O O O O Hf O Hf Hf O Hf O Hf O O O O O Hf Hf Hf O O Hf O Hf O O O O Hf Hf O O O Hf O O O Hf O O Hf O O O Hf O O O O O O Hf O Hf O O O Hf O O Hf O O Hf O Ca Ca O O O Sr O O Sr O O Ca Sr O Ca Sr", "tags": "1110100110100011111010010000001110010101011001001011010100111100100011102221121221221211112211121112121211212121221211222122212121112122121212211111111111111111", "positions_angstrom": [[3.943, 5.362, 12.272], [4.606, 2.061, 12.07], [4.62, 0.394, 9.934], [3.048, 6.274, 8.551], [8.162, 8.767, 11.723], [3.704, 4.766, 6.086], [3.866, 1.414, 7.596], [4.794, 0.556, 11.563], [0.194, 0.857, 10.109], [5.513, 8.206, 5.471], [6.04, 6.225, 10.286], [8.765, 9.824, 6.404], [5.03, 0.634, 8.413], [2.208, 0.648, 5.648], [2.152, 9.326, 11.791], [6.192, 10.464, 12.14], [5.765, 7.412, 9.099], [8.874, 0.614, 12.272], [8.3, 1.634, 9.968], [8.962, 6.721, 6.595], [4.329, 7.501, 13.861], [8.94, 5.704, 7.875], [10.147, 10.12, 5.56], [3.655, 6.84, 12.628], [7.987, 1.631, 8.391], [7.657, 6.452, 5.625], [0.04, 3.918, 9.032], [5.44, 9.821, 7.522], [5.764, 9.775, 5.915], [8.961, 4.293, 8.672], [3.57, 10.127, 12.107], [7.701, 10.03, 12.636], [2.006, 3.238, 10.797], [3.611, 1.467, 5.996], [2.461, 5.691, 5.483], [8.328, 8.417, 10.176], [8.666, 0.412, 7.594], [8.653, 2.425, 16.378], [1.766, 6.825, 7.73], [0.534, 9.936, 9.288], [6.324, 6.992, 7.669], [7.797, 4.37, 9.79], [9.663, 4.48, 12.383], [6.371, 1.542, 8.464], [6.106, 6.777, 6.063], [9.453, 1.006, 16.525], [8.414, 3.063, 7.742], [5.112, 5.533, 5.66], [1.746, 9.354, 10.19], [1.471, 6.856, 6.121], [6.779, 8.617, 9.561], [9.617, 9.11, 9.483], [4.819, 0.511, 5.32], [9.827, 2.884, 11.82], [8.879, 8.308, 7.0], [8.089, 5.126, 12.151], [3.632, 4.993, 7.707], [3.628, 3.132, 5.674], [2.535, 7.712, 11.91], [0.169, 5.211, 11.294], [9.48, 1.489, 11.047], [8.585, 6.828, 10.183], [1.202, 9.896, 6.066], [1.726, 8.403, 5.586], [7.595, 5.684, 10.708], [1.096, 9.805, 7.67], [4.09, 7.516, 8.75], [7.354, 10.024, 5.587], [7.493, 2.566, 17.688], [2.35, 5.532, 9.811], [1.118, 4.43, 10.225], [10.402, 6.494, 5.853], [4.107, 9.384, 23.246], [9.364, 9.379, 23.259], [5.254, 0.631, 23.68], [2.942, 9.411, 19.57], [1.709, 4.122, 20.021], [0.328, 2.379, 21.862], [9.439, 7.606, 19.687], [5.579, 5.883, 21.862], [5.25, 4.134, 23.676], [10.424, 7.71, 16.213], [4.103, 5.881, 23.246], [8.11, 2.38, 21.676], [3.205, 1.843, 16.236], [1.445, 0.631, 22.144], [6.934, 4.088, 19.925], [0.379, 7.69, 18.152], [10.112, 4.711, 13.856], [8.342, 5.908, 19.529], [0.33, 9.381, 21.863], [8.105, 5.883, 21.675], [1.929, 2.496, 17.892], [3.151, 3.075, 14.775], [4.505, 2.481, 17.819], [1.44, 7.63, 22.14], [5.684, 4.19, 18.023], [3.204, 2.341, 19.518], [6.946, 7.591, 20.058], [2.814, 0.636, 23.619], [0.602, 0.648, 17.85], [0.007, 7.626, 23.674], [3.06, 5.861, 19.515], [5.249, 7.632, 23.677], [4.204, 7.808, 19.5], [7.348, 0.677, 19.926], [8.068, 0.632, 23.637], [5.732, 7.524, 18.182], [4.104, 2.381, 23.248], [4.839, 0.827, 15.658], [2.853, 5.878, 21.657], [10.082, 2.079, 18.896], [1.441, 4.129, 22.141], [2.858, 9.392, 21.659], [4.191, 0.47, 19.336], [5.585, 9.384, 21.867], [8.302, 2.517, 19.622], [7.057, 5.919, 17.948], [2.81, 4.132, 23.615], [9.362, 2.377, 23.258], [0.325, 5.878, 21.858], [9.472, 4.234, 19.886], [8.064, 7.632, 23.632], [6.695, 4.132, 22.158], [0.007, 4.128, 23.676], [9.75, 3.62, 16.688], [2.857, 2.379, 21.658], [1.666, 0.644, 19.955], [2.811, 7.633, 23.609], [9.844, 9.65, 18.419], [8.204, 9.263, 19.524], [6.954, 9.182, 17.986], [9.359, 5.877, 23.257], [4.223, 4.089, 19.722], [8.064, 4.13, 23.632], [8.114, 9.389, 21.676], [0.378, 4.102, 18.416], [0.011, 0.628, 23.679], [1.684, 7.576, 20.003], [6.699, 0.632, 22.161], [1.815, 9.298, 17.941], [5.584, 2.382, 21.868], [6.694, 7.632, 22.158], [1.783, 5.788, 17.931], [9.38, 5.69, 15.755], [5.692, 2.815, 14.489], [7.671, 9.622, 14.157], [9.789, 5.836, 18.023], [7.806, 2.578, 15.047], [4.296, 3.85, 10.493], [5.484, 4.347, 16.071], [4.918, 8.019, 16.504], [3.658, 5.933, 15.822], [4.477, 5.818, 18.029], [1.598, 0.68, 15.996], [5.442, 9.287, 14.834], [10.147, 9.737, 14.89], [1.112, 9.949, 12.802], [5.945, 0.694, 17.812], [1.989, 2.071, 12.938]]}, "structure_after_r2SCAN": {"cell_angstrom": [10.5, 10.5, 29.0], "elements": "O O O Si O Si O Si O O O Si Si O Si O Si O O Si O O O Si Si O O O Si Si O Si O Si O Si O Si O Si O O Si O Si O O O O Si O O O O O O O O O O Si O Si O Si O O O O O Si O Hf Hf O Hf O O O O O O Hf O Hf Hf O Hf O Hf O O O O O Hf Hf Hf O O Hf O Hf O O O O Hf Hf O O O Hf O O O Hf O O Hf O O O Hf O O O O O O Hf O Hf O O O Hf O O Hf O O Hf O Ca Ca O O O Sr O O Sr O O Ca Sr O Ca Sr", "tags": "1110100110100011111010010000001110010101011001001011010100111100100011102221121221221211112211121112121211212121221211222122212121112122121212211111111111111111", "positions_angstrom": [[3.279, 5.766, 12.703], [4.768, 1.949, 12.101], [4.63, 0.333, 9.918], [3.048, 6.274, 8.551], [8.26, 8.681, 11.712], [3.704, 4.766, 6.086], [3.866, 1.414, 7.596], [4.838, 0.472, 11.547], [0.151, 0.949, 9.951], [5.513, 8.206, 5.471], [6.007, 6.228, 10.285], [8.765, 9.824, 6.404], [5.03, 0.634, 8.413], [2.208, 0.648, 5.648], [2.075, 9.679, 11.832], [6.266, 10.341, 12.064], [5.754, 7.422, 9.098], [8.921, 0.57, 12.168], [8.251, 1.626, 9.964], [8.962, 6.721, 6.595], [3.566, 7.829, 14.389], [8.94, 5.704, 7.875], [10.147, 10.12, 5.56], [2.882, 7.213, 13.132], [7.987, 1.631, 8.391], [7.657, 6.452, 5.625], [0.04, 3.918, 9.032], [5.44, 9.821, 7.522], [5.764, 9.775, 5.915], [8.961, 4.293, 8.672], [3.701, 9.886, 12.04], [7.783, 9.97, 12.574], [1.838, 3.372, 11.124], [3.611, 1.467, 5.996], [2.461, 5.691, 5.483], [8.342, 8.41, 10.136], [8.666, 0.412, 7.594], [9.314, 2.155, 16.104], [1.766, 6.825, 7.73], [0.532, 9.987, 9.267], [6.324, 6.992, 7.669], [7.81, 4.382, 9.789], [9.581, 4.526, 12.276], [6.371, 1.542, 8.464], [6.106, 6.777, 6.063], [10.069, 0.722, 16.267], [8.414, 3.063, 7.742], [5.112, 5.533, 5.66], [1.741, 9.488, 10.216], [1.471, 6.856, 6.121], [6.781, 8.62, 9.562], [9.634, 9.122, 9.474], [4.819, 0.511, 5.32], [9.674, 2.944, 11.726], [8.879, 8.308, 7.0], [8.009, 5.17, 12.145], [3.632, 4.993, 7.707], [3.628, 3.132, 5.674], [1.797, 8.102, 12.381], [-0.013, 5.335, 11.166], [9.482, 1.51, 10.978], [8.548, 6.823, 10.101], [1.202, 9.896, 6.066], [1.726, 8.403, 5.586], [7.558, 5.705, 10.669], [1.096, 9.805, 7.67], [4.09, 7.516, 8.75], [7.354, 10.024, 5.587], [8.137, 2.282, 17.354], [2.328, 5.533, 9.819], [1.057, 4.479, 10.264], [10.402, 6.494, 5.853], [4.713, 9.065, 22.939], [9.97, 9.06, 22.951], [5.86, 0.312, 23.373], [3.536, 9.093, 19.264], [2.335, 3.811, 19.736], [0.934, 2.06, 21.554], [10.002, 7.348, 19.428], [6.186, 5.564, 21.554], [5.856, 3.814, 23.368], [10.746, 7.512, 16.016], [4.709, 5.561, 22.938], [8.716, 2.06, 21.368], [3.73, 1.703, 15.962], [2.051, 0.312, 21.836], [7.551, 3.781, 19.588], [0.896, 7.524, 17.91], [10.22, 4.636, 13.693], [8.986, 5.603, 19.261], [0.937, 9.061, 21.556], [8.711, 5.563, 21.367], [2.533, 2.189, 17.649], [3.38, 3.102, 14.709], [5.103, 2.207, 17.547], [2.046, 7.31, 21.832], [6.315, 3.859, 17.732], [3.829, 2.042, 19.253], [7.523, 7.247, 19.708], [3.42, 0.316, 23.312], [1.236, 0.371, 17.58], [0.613, 7.306, 23.366], [3.696, 5.532, 19.174], [5.856, 7.312, 23.37], [4.803, 7.569, 18.951], [7.91, 0.387, 19.612], [8.674, 0.312, 23.33], [6.414, 7.167, 17.749], [4.71, 2.061, 22.941], [5.366, 0.652, 15.395], [3.459, 5.558, 21.349], [10.684, 1.793, 18.596], [2.047, 3.81, 21.834], [3.465, 9.072, 21.351], [4.78, 0.15, 19.013], [6.191, 9.065, 21.559], [8.922, 2.217, 19.334], [7.801, 5.58, 17.564], [3.416, 3.813, 23.307], [9.968, 2.057, 22.951], [0.931, 5.559, 21.551], [10.082, 3.92, 19.599], [8.671, 7.312, 23.324], [7.301, 3.812, 21.85], [0.613, 3.809, 23.368], [10.416, 3.349, 16.364], [3.463, 2.059, 21.35], [2.272, 0.34, 19.639], [3.417, 7.314, 23.302], [10.411, 9.422, 18.209], [8.739, 8.973, 19.246], [7.519, 8.907, 17.672], [9.965, 5.558, 22.95], [4.852, 3.785, 19.439], [8.67, 3.811, 23.324], [8.72, 9.069, 21.368], [1.043, 3.8, 18.135], [0.617, 0.309, 23.371], [2.298, 7.253, 19.652], [7.305, 0.313, 21.853], [2.383, 9.027, 17.621], [6.19, 2.062, 21.56], [7.3, 7.313, 21.851], [2.529, 5.29, 17.572], [9.631, 5.517, 15.766], [6.473, 2.334, 14.289], [7.774, 9.606, 14.105], [10.517, 5.574, 17.83], [8.595, 2.253, 14.695], [4.066, 4.046, 11.275], [6.148, 3.929, 15.75], [5.945, 7.371, 15.891], [4.194, 5.497, 15.531], [5.175, 5.489, 17.725], [2.158, 0.516, 15.708], [5.494, 9.076, 14.621], [10.395, 9.484, 14.669], [1.221, 10.707, 12.654], [6.522, 0.413, 17.542], [1.241, 2.524, 13.596]]}, "run_times": ["melt and quench of 2 cells with the learned potential PET-MAD, 64 runs (160 atoms): 1,929 to 5,325 s each on 4 vCPUs (AMD EPYC, Intel Xeon).", "r²SCAN relaxation, 127 runs (160 atoms): 106 to 887 s each on 16 vCPUs (AMD EPYC, Intel Xeon).", "HSE06 single point, 4 runs (160 atoms): 398 to 723 s each on 16 vCPUs (AMD EPYC, Intel Xeon)."]}